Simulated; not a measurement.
{"formula": "Zr5TaFe4", "space_group": "P4/mmm", "property": "magnetic moments under pressure", "method": {"name": "r²SCAN, from cells of slightly less and more volume with the shape and atoms relaxed, at 0 K", "program": "dft", "known_error": "In our tests of r²SCAN on three strongly magnetic metals, the net moment's fall with pressure was within 12% of the measured one in two of them, but three times too small in YFe₂, and in 29 crystals whose d ln m/d ln V was 1 or more, another meta-GGA found no magnetic order in half, and typically differed by a factor of two in the rest."}, "notes": ["The values leave out spin–orbit coupling.", "The remaining notes are on the crystal's structure and ground state.", "r²SCAN puts the magnetic metals Cr, Fe and Co too low in energy beside many of their compounds, so one that has been made can seem unstable, most of all where that element is among its competing phases.", "r²SCAN can give a metal moments that are too large, or that the real one lacks, and can choose the wrong order."], "structure": {"cell": {"a": 3.209, "c": 16.589}, "sites": [["Zr", "1a", 0, 0, 0], ["Zr", "2g", 0, 0, 0.1898], ["Zr", "2g", 0, 0, 0.3799], ["Ta", "1d", 0.5, 0.5, 0.5], ["Fe", "2h", 0.5, 0.5, 0.0952], ["Fe", "2h", 0.5, 0.5, 0.2859]], "relaxed_in": "r²SCAN", "starting_structure": "a guess, made by putting other elements into a known structure and scaling its cell"}, "values": {"log_moment_slope_with_log_volume": 3.53, "hydrostatic_bulk_modulus_GPa": 123}, "ground_state": {"method": "r²SCAN", "program": "dft", "energy_above_hull_meV_per_atom": 136, "magnetic_order": "antiferromagnetic"}, "notes_on_the_results": {"notes": ["With 2% less and more volume (steps of 0.02 in ln V), and the shape and atoms relaxed, in the same magnetic order, the pressure changes by +2.59 and −2.33 GPa, which is a bulk modulus of 123 GPa. Each 1% of volume changes a by 0.32% and c by 0.36%.", "The integral of the spin density's size, which is 0.86 μB per atom, changes by −6.79% when squeezed and by +7.34% when stretched, so d ln m/d ln V is 3.53."]}, "run_times": {"this_property": ["r²SCAN relaxation in a fixed cell, 5 runs (20 atoms, 242 k-points, spin-polarised): from 95 s (2 steps) to 2.5 min (3 steps) on 16 vCPUs (Intel Xeon), summing to 9.7 min."]}}